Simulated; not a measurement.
{"formula": "Zr2CoCuZn", "space_group": "P2_1/m", "property": "orbital make-up of the electronic states", "method": {"name": "r²SCAN, with Löwdin's projections of the states", "program": "our DFT code", "known_error": "In our tests on 61 crystals, our DFT code and VASP agreed within 0.05 eV on a centre and 1 point on a share nine times in ten, but another choice of orbitals often changes a share by 10 to 60% of itself, and typically moves a centre by 0.1 eV, or by 0.3 for an early metal's d and 0.7 for a metal's p."}, "notes": ["Our DFT code projects the states on free atoms' orbitals, made orthogonal by Löwdin's method, and our own script averages over energy, so counts and shares are approximate.", "A shell's centre is the mean energy of the middle 80% of its filled states, over all its element's atoms, and its marks are the means around their 10% and 90% points. Its count includes its share of the bonds, so a formally empty shell has one too.", "In our tests against measurement (in arXiv:1505.05245 and arXiv:2007.11150), r²SCAN put the d states of Zn and Cd 1.6 to 3.2 eV too high.", "Energies are from the Fermi level, and states are counted down to −12 eV, or −17 for Zr 4d and Zn 3d. A shell may have gaps between its marks, so its centre is a mean and needn't be a level. Weight in a distant band can pull a mark far out, and the centre too.", "Densities of states are of both spins, and are converged to about 5%, except beside narrow peaks and in dips. Those at the Fermi level are averaged over about 0.1 eV, so beside a steep edge they take in its tail.", "The rest of the states lies in shells that aren't named, such as most elements' outer s, or in no orbital, as between the atoms. Most metals' empty p shells aren't projected on, so their neighbours' counts and shares take in part of that weight.", "The remaining notes are on the crystal's structure and ground state.", "r²SCAN puts the magnetic metals Cr, Fe and Co too low in energy beside many of their compounds, so one that has been made can seem unstable, most of all where that element is among its competing phases.", "r²SCAN can give a metal moments that are too large, or that the real one lacks, and can choose the wrong order."], "structure": {"cell": {"a": 5.951, "b": 4.097, "c": 7.05, "beta": 109.1}, "sites": [["Zr", "2e", 0.0242, 0.25, 0.2083], ["Zr", "2e", 0.6321, 0.25, 0.4033], ["Co", "2e", 0.1068, 0.25, 0.6062], ["Cu", "2e", 0.6735, 0.25, 0.814], ["Zn", "2e", 0.3492, 0.25, 0.9635]], "relaxed_in": "r²SCAN", "starting_structure": "a calculated one from the Alexandria database"}, "values": {"filled_shells": {"Zr 4d": {"electrons_per_atom": 3.3, "centre_eV": -2.04, "lower_mark_eV": -4.3, "upper_mark_eV": -0.4}, "Co 3d": {"electrons_per_atom": 7.9, "centre_eV": -1.97, "lower_mark_eV": -3.3, "upper_mark_eV": -0.7}, "Cu 3d": {"electrons_per_atom": 9.7, "centre_eV": -3.52, "lower_mark_eV": -4.0, "upper_mark_eV": -2.7}, "Zn 3d": {"electrons_per_atom": 9.9, "centre_eV": -7.33, "lower_mark_eV": -7.6, "upper_mark_eV": -7.0}}, "states_at_the_fermi_level_per_eV_per_atom": 0.7, "mean_states_per_eV_per_atom_in_ranges_from_the_fermi_level": {"−1.5 to 0 eV": 0.95, "−0.3 to 0 eV": 0.67, "0 to 0.3 eV": 0.67, "0 to 1.5 eV": 0.7}, "shares_at_the_fermi_level_percent": {"Zr 4d": 57, "Co 3d": 17, "Cu 3d": 4, "the rest": 23}, "states_at_the_fermi_level_per_eV_per_atom_of_its_element": {"Zr 4d": 0.99, "Co 3d": 0.58, "Cu 3d": 0.12, "Zn 3d": 0.016}}, "ground_state": {"method": "r²SCAN", "program": "our DFT code", "energy_above_hull_meV_per_atom": 92, "magnetic_order": "antiferromagnetic"}, "notes_on_the_results": {"notes": ["Within 1.5 eV of the Fermi level the density of states, per eV and atom and averaged over about 0.1 eV, is highest (1.44) at −1.45 eV. It stays above half of that from −1.83 to −0.38 eV, which reaches beyond those 1.5 eV. Within 1.5 eV of the Fermi level it is lowest (0.55) at +0.85 eV."]}, "run_times": {"this_property": ["Our DFT code, r²SCAN single point with density of states, 2 runs (10 atoms, 378 k-points, 1,920-point k-mesh for the density of states, spin-polarised): 3.8 to 4.2 min each on 16 vCPUs (AMD EPYC)."]}}